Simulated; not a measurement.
{"formula": "NaLiGeF6", "space_group": "P312", "property": "Bader charges", "method": {"name": "r²SCAN, with Bader's analysis of the density", "program": "our DFT code", "known_error": "In our tests on over 100 crystals, our DFT code's and VASP's mean charges of an element differed by 0.01 e in the median, and by about 0.3 e at most, in perchlorates, where our DFT code's match a calculation with all the electrons."}, "notes": ["A Bader charge is not an oxidation state: in a salt it's usually smaller, and in an alloy it also counts how the atoms share the space.", "Our own script averages the atoms' charges, and gives any maximum of the density on a bond between two like atoms of a non-metal or metalloid to those atoms.", "The remaining notes are on the crystal's structure and ground state.", "The gap of a halide in r²SCAN is typically 25 to 35% too narrow, by our tests."], "values": {"mean_charges_e": {"Na": 0.92, "Li": 0.92, "Ge": 2.8, "F": -0.77}, "mean_basin_volumes_Å3": {"Na": 8.4, "Li": 2.9, "Ge": 5.4, "F": 14.9}}, "structure": {"cell": {"a": 5.03, "c": 4.853}, "sites": [["Na", "1a", 0, 0, 0], ["Li", "1d", "1/3", "2/3", 0.5], ["Ge", "1f", "2/3", "1/3", 0.5], ["F", "6l", 0.3788, 0.0302, 0.2898]], "relaxed_in": "r²SCAN", "starting_structure": "a calculated one from the Alexandria database"}, "ground_state": {"method": "r²SCAN", "program": "our DFT code", "energy_above_hull_meV_per_atom": 0, "magnetic_order": "none"}, "run_times": {"this_property": ["Our DFT code, r²SCAN single point with Bader charges (9 atoms, 8×8×8 k-mesh): 24 s on 4 vCPUs (Intel Xeon)."]}}